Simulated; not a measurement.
{"formula": "MgSiO3", "space_group": "R-3", "property": "point defect", "of": {"defect": "F on O's site"}, "method": {"name": "r²SCAN supercell at one k-point, searched from several starting structures in PBEsol, corrected for its size, and set against HSE06's band edges", "program": "VASP 6.6.1, with our DFT code for the band edges and the permittivity, and pydefect 0.10.1 for the correction"}, "notes": ["Charges from +1 to −1 were calculated, in a supercell of 80 atoms whose images lie 9.5 Å apart. There, at one mean-value k-point, away from Γ, VASP relaxed eleven defect structures with PBEsol, and then, with r²SCAN, the best at each charge that the defect held. A relaxation stops, often at its first step in the second functional, once it is predicted to gain under 4 meV more in the first or 8 meV in the second, and that gain is counted. One that runs out of steps may have up to 50 meV left. The size correction (after Kumagai and Oba) uses a static permittivity of 9.2 to 9.3 by axis.", "The remaining notes are on the crystal's structure and ground state.", "The gap in r²SCAN is typically 20 to 30% too narrow, by our tests."], "caution": "Some of these results are doubtful; see the notes after them.", "structure": {"cell": {"a": 4.731, "c": 13.562}, "sites": [["Mg", "6c", 0, 0, 0.1404], ["Si", "6c", 0, 0, 0.3422], ["O", "18f", 0.0113, 0.3807, 0.9264]], "relaxed_in": "r²SCAN", "starting_structure": "a calculated one from the Materials Project"}, "values": {"host_band_gap_eV": 8.13, "stable_charges": [1, -1], "transition_levels": [{"charges": "+1/-1", "above_valence_band_eV": 6.87, "below_conduction_band_eV": 1.26}], "formation_energy_with_fermi_level_at_valence_band_top_eV": {"+1": -3.17, "0": 4.15, "-1": 10.57}, "formation_energy_with_fermi_level_in_mid_gap_eV": 0.9, "growth_for_these_energies": {"favours_the_defect": "most", "chemical_potentials_from_elements_at_0_K_eV": {"F": -5.08, "O": -4.53}, "in_equilibrium_with": ["the phases into which the crystal would decompose, in its place", "elemental Si", "solid SiO₂ from the Materials Project", "solid Mg₂SiO₄ from the Materials Project", "solid Mg₇Si₈O₂₂F₂ from the Materials Project"]}, "capture_of_a_carrier": {"charge_before": -1, "captures": "hole", "zero_phonon_line_eV": 6.42, "relaxation_energy_eV": 2.73, "mean_phonon_energy_meV": 60, "huang_rhys_factor": 45.5, "classical_barrier_to_nonradiative_capture_eV": 1.25, "emission_peak_if_radiative_eV": 3.69, "emission_width_at_300_K_eV": 1.05}}, "ground_state": {"method": "r²SCAN", "program": "our DFT code", "energy_above_hull_meV_per_atom": 109, "magnetic_order": "none"}, "notes_on_the_results": {"notes": ["Aligned by the mean electrostatic potential, HSE06's valence-band top lies 0.89 eV below r²SCAN's, and its conduction-band bottom 0.16 eV above r²SCAN's, whose gap is 7.09 eV with the supercell's settings. Unless it is said below, a deep level stays put while those edges move, so its depth changes by that edge's shift.", "The level (+1/−1) takes more than one electron at once (negative U), and there the charge 0 lies 0.45 eV higher.", "At a charge of +1, it has 2 Si at 1.93 to 2.16 Å and 2 Mg at 1.99 to 2.22 Å, where O had 2 Si at 1.76 to 1.83 Å and 2 Mg at 1.99 to 2.17 Å. At a charge of −1, it has 2 Mg at 1.84 to 1.93 Å and 1 Si at 2.06 Å, where O had 2 Si at 1.76 to 1.83 Å and 2 Mg at 1.99 to 2.17 Å (of which 1 Si is now 2.74 Å away), and lies 0.9 Å off the site.", "These energies put the crystal 102 meV per atom above its competing phases of other formulas, so it is taken as level with them, which narrows the chemical potentials' range or fixes them.", "At a charge of −1 the defect can capture a hole from the valence-band top, which frees 6.42 eV. The atoms then move, by 5.0 amu^½ Å in mass-weighted distance, and give 2.73 eV to phonons, so the emission peaks at 3.69 eV. Of that relaxation, 0.47 eV is the correction for the cell's size, mostly for the ions' polarisation beyond it. The motion and its forces are only those within the cell. By the forces that set off that motion, the phonons' mean energy is 60 meV, and so the Huang–Rhys factor is 46. That makes the band 0.95 eV wide at half its height in the cold, and 1.05 eV at 300 K. The two states' parabolas cross 1.3 eV up, which is the classical barrier to capture without light. Any error in HSE06's gap passes into these energies. This capture is at the level (0/−1), 6.42 eV above the valence-band top and 1.71 eV below the conduction-band bottom. That isn't among the levels above, since the state at a charge of 0 misses being stable by 0.45 eV where it comes nearest. In that state, with one unpaired electron and 44% of the atoms' spin on one Si, it has 1 Si at 1.79 Å and 2 Mg at 1.97 to 2.24 Å, where O had 2 Si at 1.76 to 1.83 Å and 2 Mg at 1.99 to 2.17 Å (of which 1 Si is now 2.56 Å away), and lies 0.7 Å off the site. Stiff modes rule the phonons' mean energy, so the Huang–Rhys factor is a lower bound. The hole is taken from its band's edge, though by this method it first traps itself in this crystal, by 0.93 eV, which would lower the zero-phonon line by as much. In our tests in GaN, this method's emission peaks were 0.15 to 0.9 eV too low.", "F₂ and O₂ are taken as no richer than at 1000 K and 1 bar, and all else is at 0 K. With the Fermi level less than 3.17 eV above the valence-band top its energy is below zero, so it would form until it had pushed the Fermi level back. No growth is in equilibrium with so unstable a crystal. Its own atoms' chemical potentials are on average 0.10 eV higher than those that are used, and one element's may be many times that, which would shift the formation energies, but not the levels.", "Only the nearest neighbours are listed, so longer bonds may be left out. HSE06 often makes so wide a gap too narrow, by a few tenths of an eV or, in the widest, by over 2 eV, so levels may lie further from one edge or both than is given, and one just inside the true gap may be missed. The edges' error also passes into the formation energies of charged states, and of those with a shallow or localised carrier.", "The remaining notes are on the crystal's structure and ground state.", "The crystal lies 109 meV per atom above another structure of this formula, a measured one (COD 1548551) in space group P2_1/c."], "on_the_method": {"known_error": "Twenty donors' levels were 0.15 eV from measured ones on average, but the seven deeper than 0.1 eV were 0.4 off and the worst 1.4; formation energies were 0.5 eV off for Schottky and Frenkel pairs, nearly all in halides, and a like calculation of neutral oxygen vacancies was 0.8 eV off."}}, "run_times": {"this_property": ["Our DFT code, r²SCAN single point (10 atoms, 100 k-points): 5 s on 4 vCPUs (AMD EPYC).", "Our DFT code, HSE06 single point with band energies (10 atoms, 4×4×4 k-mesh, bands at 1 k-point): 11 s on 16 vCPUs (AMD EPYC).", "Our DFT code, r²SCAN single point with band energies (10 atoms, 6×6×6 k-mesh, bands at 4 k-points): 7 s on 4 vCPUs (AMD EPYC).", "Our DFT code, r²SCAN DFPT Γ-point phonons, permittivity and Born charges with their ground state (10 atoms, 100 k-points, further k-points of its own for the field's response): 11 s on 16 vCPUs (AMD EPYC).", "pydefect, finite-size charge corrections, 11 runs: 1 to 2 s each on 4 vCPUs (AMD EPYC), summing to 21 s.", "Its runs, timed or not, include those on the perfect crystal, and any on an element, but not those behind its hull of competing phases."]}}